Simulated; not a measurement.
{"formula": "Zn4CoO5", "space_group": "P3m1", "property": "band gap and magnetic moments under pressure", "method": {"name": "r²SCAN+U (U = 2.3 eV on Co), from cells of slightly less and more volume with the shape and atoms relaxed, at 0 K", "program": "dft", "known_error": "In our tests of r²SCAN on nine mostly stiff crystals without moments, the gap's dE/d ln V was on average 1.0 eV from the measured one and its dE/dP 7 meV per GPa, though a soft crystal's error per GPa can be many times that, and those tests say nothing of a magnet's slopes."}, "notes": ["The remaining notes are on the crystal's structure and ground state.", "A non-collinear magnetic order, of which none was calculated, may be lower.", "In our tests on oxides, the gap in r²SCAN with a U missed measured ones by 0.5 eV on average, and was about as often too wide as too narrow.", "r²SCAN+U can choose the wrong magnetic order, or give one to a crystal that really has none."], "caution": "Some of these results are doubtful; see the notes after them.", "values": {"gap_slope_with_pressure_meV_per_GPa": 4.5, "gap_slope_with_log_volume_eV": -0.67, "least_direct_gap_slope_with_log_volume_eV": -0.8, "log_moment_slope_with_log_volume": 0.12, "hydrostatic_bulk_modulus_GPa": 149}, "structure": {"cell": {"a": 3.238, "c": 26.08}, "sites": [["Zn", "1a", 0, 0, 0], ["Zn", "1a", 0, 0, 0.2006], ["Zn", "1a", 0, 0, 0.4012], ["Zn", "1a", 0, 0, 0.6008], ["Zn", "1a", 0, 0, 0.8004], ["Zn", "1b", "1/3", "2/3", 0.501], ["Zn", "1b", "1/3", "2/3", 0.7006], ["Zn", "1b", "1/3", "2/3", 0.9002], ["Co", "1b", "1/3", "2/3", 0.1001], ["Co", "1b", "1/3", "2/3", 0.3008], ["O", "1a", 0, 0, 0.0757], ["O", "1a", 0, 0, 0.2764], ["O", "1a", 0, 0, 0.4772], ["O", "1a", 0, 0, 0.6767], ["O", "1a", 0, 0, 0.8763], ["O", "1b", "1/3", "2/3", 0.1767], ["O", "1b", "1/3", "2/3", 0.3774], ["O", "1b", "1/3", "2/3", 0.577], ["O", "1b", "1/3", "2/3", 0.7765], ["O", "1b", "1/3", "2/3", 0.9761]], "relaxed_in": "r²SCAN+U (U = 2.3 eV on Co)", "starting_structure": "a calculated one from the Materials Project"}, "ground_state": {"method": "r²SCAN+U", "program": "dft", "energy_above_hull_meV_per_atom": 2, "band_gap_eV": 0.97, "magnetic_order": "antiferromagnetic"}, "notes_on_the_results": {"notes": ["With 2% less and more volume (steps of 0.02 in ln V), and the shape and atoms relaxed, in the same magnetic order, the pressure changes by +3.11 and −2.85 GPa, which is a bulk modulus of 149 GPa. Each 1% of volume changes a by 0.34% and c by 0.33%.", "The r²SCAN+U gap changes by +14 meV when squeezed and by −13 meV when stretched, so dE/d ln V is −0.67 eV and dE/dP is 4.5 meV per GPa.", "The least direct gap changes by +17 meV when squeezed and by −15 meV when stretched, so its dE/d ln V is −0.80 eV and its dE/dP is 5.4 meV per GPa.", "The integral of the spin density's size, which is 0.29 μB per atom, changes by −0.25% when squeezed and by +0.23% when stretched, so d ln m/d ln V is 0.12.", "A slope of under 1 eV in the volume is within the method's error, so even its sign is unsure.", "The remaining notes are on the crystal's structure and ground state.", "In its magnetic order, a distortion shifts atoms by up to 0.01 Å, which is averaged out in the structure that is given."]}, "run_times": {"this_property": ["r²SCAN+U relaxation in a fixed cell, 7 runs (80 atoms, 40 k-points, spin-polarised): from 3.1 min (2 steps) to 10 min (7 steps) on 16 vCPUs (AMD EPYC), summing to 44 min.", "r²SCAN+U single point with band energies, 3 runs (80 atoms, 40 k-points, bands at 26 k-points, spin-polarised): 2.8 to 3.1 min each on 16 vCPUs (AMD EPYC), summing to 8.8 min.", "Together these used 14 vCPU-hours."]}}